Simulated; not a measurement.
{"formula": "MgTiO(BO3)", "space_group": "P2_1/c", "property": "electric field gradients and quadrupole couplings", "method": {"name": "r²SCAN+U (U = 1.4 eV on Ti)", "program": "dft", "known_error": "In our tests on 74 crystals, none a known magnet or with a U, 83 quadrupole couplings lay typically 10% from the measured ones, but small ones can be far off, and in four salts with nearly degenerate d orbitals Fe's Mössbauer splittings were mostly 1.6 to 3 times too large."}, "notes": ["The gradients are for atoms at rest. Vzz is the tensor's principal value of largest size. A coupling is the size of eQVzz/h, for the isotope's tabulated quadrupole moment Q (Stone, IAEA, INDC(NDS)-0833, 2021). A site's number counts its element's sites in the structure's order.", "The gradients are those of the magnetic state, whose order, uneven filling of the orbitals or slight distortion can give a site a gradient or an asymmetry that the structure's symmetry forbids. Where it makes a site's atoms differ, the largest is given. An NQR line leaves out the hyperfine field of that order, which would split it.", "The remaining notes are on the crystal's structure and ground state.", "r²SCAN+U can choose the wrong magnetic order, or give one to a crystal that really has none.", "A U can give moments to a compound with one d electron that really has none, as it does the metal SrVO₃, and VO₂, whose ions really pair.", "With a U, an order of the d orbitals can distort a crystal far more than it really does."], "caution": "Some of these results are doubtful; see the notes after them.", "structure": {"cell": {"a": 3.14, "b": 9.323, "c": 9.982, "beta": 108.22}, "sites": [["Mg", "4e", 0.0642, 0.0982, 0.3093], ["Ti", "4e", 0.3139, 0.6222, 0.569], ["B", "4e", 0.3801, 0.1667, 0.6258], ["O", "4e", 0.1308, 0.0001, 0.8856], ["O", "4e", 0.2555, 0.2349, 0.4931], ["O", "4e", 0.3789, 0.0233, 0.6337], ["O", "4e", 0.4957, 0.7489, 0.2529]], "relaxed_in": "r²SCAN+U (U = 1.4 eV on Ti)", "starting_structure": "a calculated one from the Open Quantum Materials Database"}, "values": {"sites": {"Mg": {"Vzz_1e21_V_per_m2": -0.66, "asymmetry": 0.88, "isotope": "25Mg", "quadrupole_coupling_size_MHz": 3.18, "highest_NQR_line_MHz": 0.857}, "Ti": {"Vzz_1e21_V_per_m2": 5.21, "asymmetry": 0.34, "isotope": "49Ti", "quadrupole_coupling_size_MHz": 31.1, "highest_NQR_line_MHz": 6.59}, "B": {"Vzz_1e21_V_per_m2": 2.84, "asymmetry": 0.32, "Vzz_axis": "along a", "isotope": "11B", "quadrupole_coupling_size_MHz": 2.79, "highest_NQR_line_MHz": 1.42}, "O1": {"Vzz_1e21_V_per_m2": -1.21, "asymmetry": 0.67, "isotope": "17O", "quadrupole_coupling_size_MHz": 0.75, "highest_NQR_line_MHz": 0.21}, "O2": {"Vzz_1e21_V_per_m2": -6.09, "asymmetry": 0.77, "isotope": "17O", "quadrupole_coupling_size_MHz": 3.77, "highest_NQR_line_MHz": 1.04}, "O3": {"Vzz_1e21_V_per_m2": -8.4, "asymmetry": 0.4, "isotope": "17O", "quadrupole_coupling_size_MHz": 5.2, "highest_NQR_line_MHz": 1.51}, "O4": {"Vzz_1e21_V_per_m2": -5.33, "asymmetry": 0.92, "isotope": "17O", "quadrupole_coupling_size_MHz": 3.3, "highest_NQR_line_MHz": 0.884}}}, "ground_state": {"method": "r²SCAN+U", "program": "dft", "energy_above_hull_meV_per_atom": 0, "magnetic_order": "antiferromagnetic"}, "notes_on_the_results": {"notes": ["By Löwdin's projections, B's p orbital along the axis of Vzz holds 0.53 electrons, and the two across it 0.64 each on average. These counts move charge from anions to cations, so they compare only between sites with like neighbours, and to about 0.03 electron. In our tests an imbalance of under 0.2 electron followed the gradient poorly.", "Where the asymmetry is near 1, Vzz's sign and axis say little.", "The remaining notes are on the crystal's structure and ground state.", "The crystal's relaxation began in space group Pnma with 28 atoms in the primitive cell, and didn't keep that symmetry.", "The electrons with a U may settle in several states, and this is the lowest that a search found in this cell."]}, "run_times": {"this_property": ["r²SCAN+U single point with electric field gradients (56 atoms, 81 k-points, spin-polarised): 96 s on 16 vCPUs (AMD EPYC).", "r²SCAN+U single point (56 atoms, 81 k-points, spin-polarised): 2.1 min on 16 vCPUs (AMD EPYC).", "Together these used 59 vCPU-minutes."]}}